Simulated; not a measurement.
{"guest": "Ru", "face": "tetragonal MoSi₂(110)", "about": "Ru in place of Mo, from the face inwards. That bears on whether it gathers at the face of a growing film of MoSi2, or is buried in it. The face was cut from the crystal with a = 3.22, c = 7.87 Å, with Mo and Si outermost.", "method": "Plane-wave PAW DFT in VASP 6.6.1, with its usual datasets at 450 eV. rev-vdW-DF2 made the structures, from the proposals of the learned potential PET-MAD. RPBE, BEEF-vdW and r²SCAN+rVV10 are single points on those, with all lengths scaled to each one's own lattice. The face is an ideal one, in a small cell with no other defect, and energies are electronic unless they say otherwise. The slab is Mo18Si36, 11.4 Å thick with its lowest 18 atoms held, in a cell of 0.54 nm² by 24.9 Å. Its k-mesh is 3×3 for structures and 5×5 for energies, which are extrapolated from a Gaussian smearing of 0.2 eV, and have a dipole correction. The slab's runs have no spin, and each state was tested for a magnet from one start in rev-vdW-DF2. Against rev-vdW-DF2's, lengths are +0.5% in RPBE, +0.0% in BEEF-vdW, -0.5% in r²SCAN+rVV10. The guest is counted from solid Ru, and the atom that it replaces from solid Mo, which needn't be in equilibrium with this compound.", "search": "One Mo atom was replaced in each of 3 of its planes. At each site, PET-MAD relaxed 32 starts up to 1.5 Å off the site, and DFT the lowest one or two that stayed within 2.4 Å of it and left the other atoms on theirs. Any structure in which whole planes of the film had slid was set aside, even if lower, since these values are for the unfaulted film. The guest may be lower between the atoms, on top of the face, or where a neighbour has filled the site, none of which is sought here, and nor is any barrier.", "known_errors": ["Our check against measurements, mostly quoted ones, had only lone atoms in pure metals, with no halogen and only two on a lattice site. It added the interstitials' zero-point energies. For the deepest H's energy against the enthalpy of solution in the bulk, in 14 cases (H), rev-vdW-DF2 was off by a mean 0.11 eV (24% of their mean size), and by 21% in the changes between them, which met our mark. The first figure is 42% in RPBE, 52% in BEEF-vdW and 23% in r²SCAN+rVV10. For the face's state against the deepest, beside the enthalpy of segregation, in 15 cases (C, S, Si and H), rev-vdW-DF2 was off by a mean 0.29 eV (23% of their mean size), and by 56% in the changes between them, which missed our mark. The first figure is 25% in RPBE, 25% in BEEF-vdW and 30% in r²SCAN+rVV10. Those on a lattice site were off by 0.70 eV (50%) and 0.75 eV (79%), against measurements that we had marked beforehand as weak.", "In random samples, the differences between a case's states and tops moved by a mean 0.01 eV (1% of their mean size) and at most 0.10 eV, in 174 cases, with two more k-points each way in rev-vdW-DF2. Lone atoms' formation energies then moved by a mean 0.01 eV (1% of their mean size) and at most 0.14 eV, in 171 cases. The Bader charges' grid wasn't tested.", "Our DFT code, a second code with its own datasets, differed on the energies between states and tops by a mean 0.02 eV (1% of their mean size) and at most 0.14 eV, in 122 cases, and in r²SCAN+rVV10 by a mean 0.02 eV (1% of their mean size) and at most 0.15 eV, in 122 cases. It didn't repeat the formation energies.", "On lattice sites, a larger slab moved those differences in rev-vdW-DF2 by a mean 0.11 eV (13% of their mean size) and at most 0.53 eV, in 18 cases, and the formation energies by a mean 0.09 eV (5% of their mean size) and at most 0.59 eV, in 20 cases.", "Between the atoms, a larger slab moved those differences in rev-vdW-DF2 by a mean 0.08 eV (4% of their mean size) and at most 0.37 eV, in 9 cases, and the formation energies by a mean 0.05 eV (4% of their mean size) and at most 0.20 eV, in 9 cases.", "With three times the starts, on the same potential, 1 of 119 states and 1 of 15 tops were new or over 0.05 eV lower."], "sites": [{"site_under_the_outermost_atoms_Å": 0.1, "the_guest_lies": "in the site", "formation_energy_eV": {"rev-vdW-DF2": -1.08, "RPBE": -1.07, "BEEF-vdW": -1.08, "r²SCAN+rVV10": -1.17, "range": "0.10 eV, 9% of their mean size", "signs": "agree"}, "energy_over_that_at_4.6_Å_eV": {"rev-vdW-DF2": -1.45, "RPBE": -1.43, "BEEF-vdW": -1.45, "r²SCAN+rVV10": -1.58, "range": "0.15 eV, 10% of their mean size", "signs": "agree"}, "in_rev-vdW-DF2": {"move_off_the_site_Å": 0.19, "height_over_the_clean_face's_outermost_atoms_Å": -0.29, "nearest_neighbours_Å": {"Si": [2.39, 2.39, 2.57, 2.57, 2.57, 2.57, 2.67, 2.67]}, "bader_charge_e": -0.9, "largest_move_of_a_film_atom_Å": 0.06, "it_and_its_neighbours_Å": "Ru 0.00 0.00 -0.29; Si 0.65 -1.13 -2.30; Si -0.65 1.13 -2.30; Si -1.30 -2.19 0.02; Si -2.55 -0.03 0.02; Si 1.30 2.19 0.02; Si 2.55 0.03 0.02; Si -1.32 2.29 0.05; Si 1.32 -2.29 0.05"}}, {"site_under_the_outermost_atoms_Å": 2.3, "the_guest_lies": "in the site", "formation_energy_eV": {"rev-vdW-DF2": 0.14, "RPBE": 0.15, "BEEF-vdW": 0.15, "r²SCAN+rVV10": 0.16, "range": "0.02 eV, 13% of their mean size", "signs": "agree"}, "energy_over_that_at_4.6_Å_eV": {"rev-vdW-DF2": -0.23, "RPBE": -0.22, "BEEF-vdW": -0.22, "r²SCAN+rVV10": -0.25, "range": "0.03 eV, 13% of their mean size", "signs": "agree"}, "in_rev-vdW-DF2": {"move_off_the_site_Å": 0.06, "height_over_the_clean_face's_outermost_atoms_Å": -2.37, "nearest_neighbours_Å": {"Si": [2.56, 2.56, 2.63, 2.63, 2.63, 2.63, 2.65, 2.65, 2.7, 2.7]}, "bader_charge_e": -0.66, "largest_move_of_a_film_atom_Å": 0.08, "it_and_its_neighbours_Å": "Ru 0.00 0.00 -2.37; Si 0.65 -1.13 -4.56; Si -0.65 1.13 -4.56; Si 2.62 0.01 -2.26; Si 1.32 2.26 -2.26; Si -2.62 -0.01 -2.26; Si -1.33 -2.26 -2.26; Si 1.32 -2.29 -2.26; Si -1.32 2.29 -2.26; Si 0.64 -1.11 0.01; Si -0.64 1.11 0.01"}}, {"site_under_the_outermost_atoms_Å": 4.6, "the_guest_lies": "in the site", "formation_energy_eV": {"rev-vdW-DF2": 0.37, "RPBE": 0.37, "BEEF-vdW": 0.37, "r²SCAN+rVV10": 0.41, "range": "0.04 eV, 11% of their mean size", "signs": "agree"}, "in_rev-vdW-DF2": {"move_off_the_site_Å": 0.02, "height_over_the_clean_face's_outermost_atoms_Å": -4.58, "nearest_neighbours_Å": {"Si": [2.61, 2.61, 2.63, 2.63, 2.63, 2.63, 2.64, 2.64, 2.69, 2.69], "Mo": [3.17, 3.17, 3.18, 3.18]}, "bader_charge_e": -0.65, "largest_move_of_a_film_atom_Å": 0.05, "it_and_its_neighbours_Å": "Ru 0.00 0.00 -4.58; Si -0.65 1.13 -6.84; Si 0.65 -1.13 -6.84; Si -2.63 -0.01 -4.55; Si -1.33 -2.27 -4.55; Si 1.33 2.27 -4.55; Si 2.63 0.01 -4.55; Si -1.32 2.29 -4.55; Si 1.32 -2.29 -4.55; Si -0.65 1.13 -2.23; Si 0.65 -1.13 -2.23; Mo -1.95 -1.13 -2.35; Mo 1.95 1.13 -2.35; Mo -1.95 -1.13 -6.81; Mo 1.95 1.13 -6.81"}}], "run_times": ["rev-vdW-DF2 single points on a crystal at several volumes in VASP, 3 runs (1 to 3 atoms): 353 to 444 s each on 16 vCPUs (AMD EPYC).", "RPBE single points on a crystal at several volumes in VASP, 3 runs (1 to 3 atoms): 25 to 72 s each on 16 vCPUs (AMD EPYC).", "BEEF-vdW single points on a crystal at several volumes in VASP, 3 runs (1 to 3 atoms): 384 to 454 s each on 16 vCPUs (AMD EPYC).", "r²SCAN+rVV10 single points on a crystal at several volumes in VASP, 3 runs (1 to 3 atoms): 94 to 568 s each on 16 vCPUs (AMD EPYC).", "a search with the learned potential PET-MAD, 4 runs (54 atoms): 39 to 50 s each on 16 vCPUs (AMD EPYC).", "rev-vdW-DF2 relaxation of a slab in VASP, with the learned potential PET-MAD choosing the steps, 5 runs (54 atoms): 353 to 650 s each on 16 vCPUs (AMD EPYC, Intel Xeon).", "rev-vdW-DF2 single point on a slab in VASP, with Bader's charges by critic2, 4 runs (54 atoms): 416 to 645 s each on 16 vCPUs (AMD EPYC, Intel Xeon).", "RPBE, BEEF-vdW and r²SCAN+rVV10 single points on a slab in VASP, 4 runs (54 atoms): 1,787 to 3,090 s each on 16 vCPUs (AMD EPYC, Intel Xeon).", "rev-vdW-DF2 test for spin in VASP, 4 runs (54 atoms): 1,085 to 5,185 s each on 16 vCPUs (AMD EPYC, Intel Xeon)."]}